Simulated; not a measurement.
{"formula": "RbPb2VCl8", "space_group": "P2/m", "property": "relaxed structure and formation energy", "method": {"name": "r²SCAN+U+rVV10 (U = 1 eV on V)", "program": "dft", "known_error": "On oxides and halides with a U in our tests, it missed measured formation enthalpies by 0.03 eV per atom and volumes by 2% on average. Its competing phases and elements may have used any of our builds. Put on one zero, their energies agreed within 0.13 meV per atom in nine of ten, but about one magnetic run in fifty ended in another state."}, "notes": ["A learned potential took the relaxation's first steps, and DFT finished it. No distortion of lower symmetry was looked for, except any that an order of spins or orbitals brings, so the crystal may be unstable against one.", "The values with spin–orbit coupling rest on a further run, with no atom moved and the spins started along c. All the others leave it out. In our tests on four compounds of Pb, formation energies lay 0.12 eV per atom below measured enthalpies on average without the coupling, and 0.03 below with it.", "The hull is built from a list of measured and predicted phases of these elements, in the same method. Most of those were relaxed by a learned potential and then loosely by DFT, which in a few left the potential's cell as it was.", "The energies of the metals with a U, and of O₂, F₂ and Cl₂, each have a shift that is fitted to measured formation enthalpies.", "A label such as Cl1 counts that element's sites, in the structure's order.", "The formation energy is relative to bcc Rb, fcc Pb, V's fitted energy and Cl₂'s fitted energy.", "Our list of phases has no other structure of this formula, so none was compared.", "Its gap is called direct or indirect in the zone of the magnetic cell, which is twice as large as the crystal's primitive cell and folds its bands.", "In our tests on five chlorides and bromides, the gap in r²SCAN with a U was up to 1.5 eV too narrow.", "r²SCAN+U+rVV10 can choose the wrong magnetic order, or give one to a crystal that really has none."], "caution": "Some of these results are doubtful; see the notes after them.", "values": {"formation_energy_eV_per_atom": -1.491, "energy_above_hull_meV_per_atom": 105, "band_gap_eV": 1.53, "gap_is_direct": false, "least_direct_gap_eV": 1.58, "density_g_per_cm3": 3.92, "volume_Å3_per_atom": 29.48, "magnetic_order": "antiferromagnetic", "kind_of_order_is_decided_in_this_method": true, "net_moment_μB_per_formula_unit": 0.0, "formation_energy_with_spin_orbit_eV_per_atom": -1.439, "band_gap_with_spin_orbit_eV": 1.52, "dimensions_of_bonding": 3, "is_polar": false, "nearest_neighbours_Å": {"V–Cl": 2.4, "Pb–Cl": 2.8, "Rb–Cl": 3.09}, "neighbours": {"Rb": "6 Cl (2 at 3.09 and 4 at 3.15 Å)", "Pb": "6 Cl (2 at 2.80, 2 at 2.89 and 2 at 3.06 Å) [PbCl₆ octahedron, angles 73 to 103°]", "V": "6 Cl (4 at 2.40 and 2 at 2.42 Å) [VCl₆ octahedron]", "Cl1": "2 Pb at 2.80 Å (107° apart) and 1 Rb at 3.09 Å", "Cl2": "1 V at 2.42 Å and 2 Pb at 3.06 Å", "Cl3": "1 V at 2.40 Å, 1 Pb at 2.89 Å and 1 Rb at 3.15 Å"}, "lowest_mixture_of_other_formulas": [{"formula": "PbCl2", "space_group": "Pnma", "share_of_atoms": 0.5, "formation_energy_eV_per_atom": -1.389, "structure_is_from": "the Materials Project"}, {"formula": "Rb3V2Cl9", "space_group": "P6_3/mmc", "share_of_atoms": 0.389, "formation_energy_eV_per_atom": -1.888, "structure_is_by_analogy": true}, {"formula": "VCl3", "space_group": "P-1", "share_of_atoms": 0.111, "formation_energy_eV_per_atom": -1.498, "structure_is_from": "the Materials Project"}], "energy_above_that_mixture_meV_per_atom": 105}, "structure": {"cell": {"a": 6.28, "b": 8.686, "c": 6.486, "beta": 91.04}, "sites": [["Rb", "1a", 0, 0, 0], ["Pb", "2l", 0.5, 0.2596, 0.5], ["V", "1b", 0, 0.5, 0], ["Cl", "2m", 0.2576, 0, 0.5995], ["Cl", "2n", 0.2059, 0.5, 0.6882], ["Cl", "4o", 0.2329, 0.305, 0.1369]], "relaxed_in": "r²SCAN+U+rVV10 (U = 1 eV on V)", "before_relaxation": {"source": "a calculated one from the Alexandria database", "space_group": "P2/m", "cell": {"a": 6.376, "b": 8.802, "c": 6.637, "beta": 91.72}, "sites": [["Rb", "1a", 0, 0, 0], ["Pb", "2l", 0.5, 0.2597, 0.5], ["V", "1b", 0, 0.5, 0], ["Cl", "2m", 0.2684, 0, 0.6112], ["Cl", "2n", 0.2149, 0.5, 0.7038], ["Cl", "4o", 0.2239, 0.3072, 0.1459]]}}, "notes_on_the_results": {"notes": ["The lowest orders that were compared lie within 1 meV per magnetic atom of each other, so in this method the crystal would order only below about 10 K, if at all, unless other pairs of spins couple more strongly.", "Through its 6 Cl, Pb shares edges with 2 Pb, and corners with 4 V. Through its 6 Cl, V shares corners with 8 Pb. That count leaves out Rb.", "Occupations of the d shells' natural orbitals, out of 1 for each spin, with U = 1 eV on V: V, majority 0.99 × 2, 0.28 × 2, 0.14 and minority 0.23, 0.22, 0.09, 0.07 × 2.", "The electrons with a U may settle in several states, and this is the lowest that a search found in this cell."]}, "run_times": {"relaxation_and_ground_state": ["The learned potential PET-OMat, first guess at the structure, which DFT may not use (12 atoms): 9 s on 4 vCPUs (Intel Xeon).", "r²SCAN+U+rVV10 single point, 7 runs (12 atoms): from 16 s (36 k-points, light settings) to 42 s (36 k-points, spin-polarised) on 4 vCPUs (Intel Xeon), summing to 3.2 min.", "r²SCAN+U+rVV10 single point, 12 runs (spin-polarised): from 8 s (24 atoms, 12 k-points, light settings) to 21 s (24 atoms, 60 k-points) on 16 vCPUs (Intel Xeon), summing to 3.3 min.", "r²SCAN+U+rVV10 search for the lowest filling of the orbitals, 2 runs (spin-polarised, light settings): 60 s (24 atoms, 4 k-points) and 2.8 min (12 atoms, 8 k-points) on 4 vCPUs (Intel Xeon).", "r²SCAN+U+rVV10 relaxation (12 atoms, 36 k-points, spin-polarised, 5 steps): 19 s on 16 vCPUs (Intel Xeon).", "r²SCAN+U+rVV10 single point with band energies, 4 runs (24 atoms, spin-polarised): from 29 s (12 k-points, bands at 14 k-points) to 99 s (60 k-points, bands at 20 k-points) on 16 vCPUs (Intel Xeon), summing to 4.0 min.", "r²SCAN+U+rVV10+SOC single point with band energies (24 atoms, 12 k-points, bands at 14 k-points): 1.8 min on 16 vCPUs (Intel Xeon).", "Together these used 3.0 vCPU-hours."]}}